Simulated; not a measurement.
{"formula": "La2MnVO6", "space_group": "P2_1/c", "property": "surface energy and band edges", "of": {"face": "(0 0 1)", "terminations": ["2 O, with MnV at 0.36 Å beneath it as cut", "La2O2, with 2 O at 1.63 Å beneath it as cut"]}, "method": {"name": "r²SCAN+U (U = 1.7 eV on Mn and 1 eV on V) on a slab", "program": "dft", "known_error": "Magnets with a gap are untested, and on ten faces of other crystals ionisation energies were on average 0.8 eV too low in r²SCAN and 0.4 eV off in HSE06, and up to 1.7 and 1.1 too low. No slab in those tests had a U."}, "notes": ["The slab was started in the crystal's magnetic order, and no other was tried at the face.", "The band edges are the crystal's own, and leave out the face's states in the gap, which either side may hold.", "The moments are sizes, for each element's outermost atoms, however deep those lie. Each is within a sphere whose radius is about 0.4 of its atom's shortest bond, so a change in that bond at the face changes the value by that alone.", "The cut breaks 19.1 La–O (2.42 to 2.82 Å), 3.2 Mn–O (2.13 Å) and 3.2 V–O (1.97 Å) bonds per nm², for the two new faces together.", "The slab's two sides differ, so its energy and stress are their means, and any pair of numbers is in the order of the terminations.", "The slab is bare and stoichiometric. A learned potential (PET-OMat) chose its cut and starting positions, from which r²SCAN+U relaxed it, with its middle held. A reconstruction may have been missed.", "The remaining notes are on the crystal's structure and ground state.", "In our tests on oxides, the gap in r²SCAN with a U missed measured ones by 0.5 eV on average, and was about as often too wide as too narrow.", "r²SCAN+U can choose the wrong magnetic order, or give one to a crystal that really has none."], "caution": "Some of these results are doubtful; see the notes after them.", "structure": {"cell": {"a": 5.587, "b": 5.614, "c": 9.729, "beta": 125.02}, "sites": [["La", "4e", 0.256, 0.0417, 0.7486], ["Mn", "2a", 0, 0, 0], ["V", "2d", 0.5, 0, 0.5], ["O", "4e", 0.1749, 0.0206, 0.2599], ["O", "4e", 0.2614, 0.6968, 0.0437], ["O", "4e", 0.3537, 0.2246, 0.0467]], "relaxed_in": "r²SCAN+U (U = 1.7 eV on Mn and 1 eV on V)", "starting_structure": "a calculated one from the Materials Project", "slab": {"atoms": 60, "thickness_A": 23.9, "surface_cell": {"a": 5.59, "b": 5.61, "gamma": 90.0}}}, "values": {"mean_surface_energy_J_per_m2": 1.29, "ionisation_energy_eV": [4.49, 2.36], "electron_affinity_eV": [3.78, 1.65], "filled_surface_states_above_valence_top_eV": 0.17, "mean_tensile_surface_stress_averaged_over_directions_N_per_m": 0.8, "outer_atoms_move_out_from_slab_middle_A": [{"O": -0.23}, {"O": 0.19, "La": -0.16}], "moment_within_spheres_of_topmost_atoms_μB": [{"Mn": 4.13, "V": 0.2}, {"Mn": 4.09, "V": 1.52}], "their_moment_within_spheres_in_the_crystal_μB": [{"Mn": 4.1, "V": 0.94}, {"Mn": 4.1, "V": 0.94}]}, "ground_state": {"method": "r²SCAN+U", "program": "dft", "energy_above_hull_meV_per_atom": 0, "magnetic_order": "ferromagnetic", "kind_of_order_is_decided_in_this_method": false}, "notes_on_the_results": {"notes": ["Those differ slightly, which adds to the error of any difference between the runs, and can by itself fail a check.", "A calculation of the band edges in HSE06 failed, since the slab's spins changed in one of its runs.", "In the slab's middle, the orbitals that have a U started from the crystal's own filling. Near its faces they went on from a thinner slab's, which had started from that too. The free atoms were slightly shaken. Some or all of the outer V ions ended in another filling than the crystal's. The outer ions' other fillings weren't searched, and one may lie lower.", "The remaining notes are on the crystal's structure and ground state.", "The magnetic order is undecided, since the lowest states are too close to rank with confidence.", "The gap depends on the order: in r²SCAN+U and on the same k-points, another state, with opposed spins and no net moment, has a gap that is 0.09 eV wider."]}, "run_times": {"this_property": ["The learned potential PET-OMat, first guess at the structure, which DFT may not use (20 atoms): 21 s on 4 vCPUs (Intel Xeon).", "The learned potential PET-OMat, screening and relaxations of candidate slabs, 4 runs (at most 96 atoms): from 70 s (1 face) to 6.2 min (14 faces) on 16 vCPUs, summing to 11 min.", "r²SCAN+U relaxation in a fixed cell, 8 runs (spin-polarised): from 81 s (20 atoms, 144 k-points, 5 steps) to 5.2 min (40 atoms, 16 k-points, cell with vacuum, 9 steps) on 16 vCPUs (AMD EPYC), summing to 23 min.", "r²SCAN+U single point, 11 runs (spin-polarised): from 20 s (20 atoms, 144 k-points) to 3.4 min (60 atoms, 30 k-points, cell with vacuum) on 16 vCPUs (AMD EPYC), summing to 14 min.", "r²SCAN+U single point, with its SCF unconverged (60 atoms, 30 k-points, spin-polarised, cell with vacuum): 44 min on 16 vCPUs (AMD EPYC).", "r²SCAN+U single point, 2 runs (60 atoms, spin-polarised, cell with vacuum): 89 min (100 k-points) and 2.4 h (30 k-points) on 32 vCPUs.", "r²SCAN+U single point with band energies, 3 runs (spin-polarised): from 15 s (20 atoms, 72 k-points, bands at 1 k-point) to 6.3 min (60 atoms, 30 k-points, bands at 38 k-points, cell with vacuum) on 16 vCPUs (AMD EPYC), summing to 11 min.", "r²SCAN+U single point with band energies (20 atoms, 36 k-points, bands at 1 k-point, spin-polarised): 22 s on 4 vCPUs (AMD EPYC).", "HSE06 single point with band energies (20 atoms, 36 k-points, bands at 2 k-points, spin-polarised): 81 s on 16 vCPUs (AMD EPYC).", "HSE06 single point, 2 runs (40 atoms, 9 k-points, spin-polarised, cell with vacuum): 64 min to 2.8 h each on 16 vCPUs (AMD EPYC).", "Together these used 216 vCPU-hours.", "These runs were for 3 cuts of its faces together."]}}